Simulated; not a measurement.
{"formula": "C22H20N2O18U2", "space_group": "P-1", "property": "refractive index and optical absorption", "method": {"name": "r²SCAN+rVV10 by independent particles, moved to HSE06's gap, without excitons, local fields, phonons or spin–orbit coupling", "program": "dft", "known_error": "In our tests on 54 crystals with direct gaps over 1.2 eV, it missed the refractive index measured below the gap by 3% on average, while Abbe numbers were about a quarter too high, and absorption near the edge was often only half the measured."}, "notes": ["The onsets share the error of HSE06's gap.", "Coordinates of k are in the reciprocal axes of the conventional cell.", "The remaining notes are on the crystal's structure and ground state.", "The gap in r²SCAN+rVV10 is typically 20 to 30% too narrow, by our tests.", "With spin–orbit coupling a gap in r²SCAN+rVV10 is usually too narrow, so it needn't be nearer the real one than the gap without."], "structure": {"cell": {"a": 7.123, "b": 8.565, "c": 11.182, "alpha": 97.7, "beta": 98.05, "gamma": 107.88}, "sites": [["N", "2i", 0.1176, 0.128, 0.3622], ["H", "2i", -0.0031, 0.1567, 0.3229], ["H", "2i", 0.0031, 0.6425, 0.7807], ["H", "2i", 0.0745, 0.2143, 0.5333], ["H", "2i", 0.0878, 0.6317, 0.9324], ["H", "2i", 0.1649, 0.0405, 0.1922], ["H", "2i", 0.1715, 0.5737, 0.4244], ["H", "2i", 0.351, 0.1327, 0.6415], ["H", "2i", 0.4137, 0.4692, 0.6739], ["H", "2i", 0.4397, 0.9459, 0.2814], ["H", "2i", 0.5001, 0.6811, 0.7466], ["U", "2i", 0.3754, 0.2535, 0.9525], ["C", "2i", 0.0839, 0.3612, 0.7519], ["C", "2i", 0.1381, 0.6588, 0.8468], ["C", "2i", 0.1651, 0.1564, 0.4854], ["C", "2i", 0.2147, 0.056, 0.2901], ["C", "2i", 0.2425, 0.5333, 0.8077], ["C", "2i", 0.2585, 0.6237, 0.5983], ["C", "2i", 0.2749, 0.838, 0.874], ["C", "2i", 0.3174, 0.1089, 0.5421], ["C", "2i", 0.3657, 0.5747, 0.7046], ["C", "2i", 0.3682, 0.0064, 0.3429], ["C", "2i", 0.4207, 0.0294, 0.4709], ["O", "2i", 0.0621, 0.6529, 0.3284], ["O", "2i", 0.1243, 0.2376, 0.7867], ["O", "2i", 0.1928, 0.74, 0.6106], ["O", "2i", 0.2025, 0.9535, 0.8649], ["O", "2i", 0.2019, 0.2465, 0.0541], ["O", "2i", 0.2459, 0.5335, 0.49], ["O", "2i", 0.3701, 0.5176, 0.9093], ["O", "2i", 0.4508, 0.7485, 0.1484], ["O", "2i", 0.4617, 0.8647, 0.9072]], "relaxed_in": "r²SCAN+rVV10", "starting_structure": "a measured one from the Crystallography Open Database"}, "values": {"refractive_index_at_long_wavelengths": 1.78, "electronic_permittivity": 3.16, "refractive_index_at_589_nm": 1.82, "refractive_index_at_589_nm_by_polarisation": {"at 48° from b": 1.67, "at 27° from c": 1.83, "at 39° from a": 1.96}, "birefringence_at_long_wavelengths": 0.258, "birefringence_at_589_nm": 0.289, "abbe_number": 20, "onset_of_direct_absorption_at_1_per_μm_eV": 3.35, "onset_above_band_gap_eV": 0.06, "onset_of_direct_absorption_at_10_per_μm_eV": 3.97, "direct_absorption_at_589_nm_per_μm": 0, "efficiency_of_an_ideal_solar_cell_0.5_μm_thick_by_direct_absorption_percent": 1.8}, "ground_state": {"method": "r²SCAN+rVV10", "program": "dft", "energy_above_hull_meV_per_atom": 169, "magnetic_order": "none"}, "notes_on_the_results": {"notes": ["Every transition is moved up by 1.08 eV, which makes the least direct gap 3.34 eV, as in HSE06. The band gap in HSE06 is 3.30 eV, and without phonons nothing is absorbed between the two.", "The transition across r²SCAN+rVV10's least direct gap, at a point near k = (0.11, 0.17, 0.39), is weak: its Kane energy 2|p|²/m is 0.01 eV, as a mean over polarisations. The first transition at that point whose mean Kane energy is 1 eV or more lies 1.66 eV higher.", "The polarisations' onsets lie close together: their spread, from where one reaches 1 per μm to where all do, is 0.06 eV.", "Up to 10 eV, the mean ε₂, smoothed, has peaks of 3.1 at 5.0 eV, 1.7 at 7.1 eV and 3.1 at 8.4 eV.", "Local fields would lower the index and the absorption most for light polarised perpendicular to its chains. With an empty 5f shell, the real absorption can begin far under HSE06's gap. UO₃'s begins about 1 eV under it (Wei et al., Chem. Sci. 16, 6744, 2025), and uranyl salts absorb from 2.5 eV (Skrodzki et al., Sci. Rep. 8, 11629, 2018), though our HSE06 gives UO₂F₂ a gap of 5.0 eV. If p, d or f levels of uranium form a band edge, spin–orbit coupling mixes them, which can brighten a weak or forbidden transition, though not one that parity forbids. r²SCAN+rVV10 misplaces the f levels of uranium, so the transitions from or to them are unreliable.", "A uranyl group also absorbs light from about 2.5 eV (Skrodzki et al., 2018, Sci. Rep. 8, 11629), by an excitation within the group, which a band gap leaves out."]}, "run_times": {"this_property": ["HSE06 single point with band energies (64 atoms, 18 k-points, bands at 7 k-points): 10 min on 32 vCPUs (AMD EPYC).", "r²SCAN+rVV10 single point with independent-particle optics, 2 runs (64 atoms, 30 k-points): 63 s (1 k-point for the optics, 107 empty bands) and 12 min (178 empty bands) on 16 vCPUs (AMD EPYC).", "Together these used 9.0 vCPU-hours."]}}